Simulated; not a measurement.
{"formula": "Hf5Co2Au", "space_group": "I4/mcm", "property": "optical response and colour of a metal", "method": {"name": "r²SCAN", "program": "dft", "known_error": "In our tests on 21 metals, its reflectance near 633 nm missed the measured one by 4 percentage points in the median, but by 19 to 28 in copper, TiN and AuAl₂, and in an earlier test by 38 in VN."}, "notes": ["The spectrum is that of independent particles, without local fields or spin–orbit coupling. The free electrons' damping isn't calculated, but taken as 0.1 eV. The transitions between bands are smeared by 0.1 eV, and their lifetimes, which would smooth peaks and dips, are left out.", "A reflectance is a flat surface's at normal incidence, and the colour is that of its mirror reflection in daylight. They and ε are means over polarisations. The film is free-standing and has that mean ε, and the sunlight is AM1.5G. The sphere is far smaller than the wavelength, and a value for a range is a mean over photon energy.", "The lowest plasmon is taken as the first energy at which ε₁ rises through zero with an ε₂ under 2, or under 5 if that zero is sharp. The strongest peak of energy loss can lie far higher. Over 8 eV ε₁ often grazes zero, so the plasmon can be many eV wide, and another zero could have counted. Its energy hasn't been tested against measurement.", "The remaining notes are on the crystal's structure and ground state.", "r²SCAN puts the magnetic metals Cr, Fe and Co too low in energy beside many of their compounds, so one that has been made can seem unstable, most of all where that element is among its competing phases."], "structure": {"cell": {"a": 7.17, "c": 11.392}, "sites": [["Hf", "4c", 0, 0, 0], ["Hf", "16l", 0.1549, 0.6549, 0.1387], ["Co", "8h", 0.3686, 0.8686, 0], ["Au", "4a", 0, 0, 0.25]], "relaxed_in": "r²SCAN", "starting_structure": "a calculated one from the Alexandria database"}, "values": {"unscreened_plasma_energy_of_free_electrons_eV": 2.59, "least_unscreened_plasma_energy_over_polarisations_eV": 2.28, "polarisation_of_plasmon_and_onset": "along c", "lowest_plasmon_eV": 15.94, "interband_onset_eV": null, "reflectance_percent": {"450 nm": 50, "550 nm": 54, "633 nm": 58, "650 nm": 58}, "permittivity_at_633_nm": {"ε1": -2.4, "ε2": 24}, "interband_ε2": {"0.5 eV": 68, "0.75 eV": 47, "1 eV": 34, "1.25 eV": 30, "1.5 eV": 28, "2 eV": 23, "3 eV": 15, "5 eV": 9.2}, "plasmonic_quality_−ε1/ε2_at_633_nm": 0.1, "colour_CIELAB": {"L*": 79, "a*": 2, "b*": 5, "C*": 5}, "sunlight_absorbed_by_an_opaque_piece_percent": 43, "daylight_through_a_10_nm_film_percent": 23, "width_of_hyperbolic_range_eV": 0.0, "absorption_of_a_small_sphere_in_water_um2_per_um3": {"400 to 700 nm": 14, "700 to 1350 nm": 4.7}, "mean_interband_ε2_from_800_to_2500_nm": 39}, "ground_state": {"method": "r²SCAN", "program": "dft", "energy_above_hull_meV_per_atom": 91, "magnetic_order": "none"}, "notes_on_the_results": {"notes": ["The free electrons' plasma energy is 2.59 eV (2.3 across c and 3.1 along c). The plasmon is given for light polarised along c, where the crystal conducts best. That polarisation's ε₁ first rises through zero at 1.01 eV, but with an ε₂ of 40 that is too damped to count as a plasmon. The lowest zero that is sharp, or has little loss, is the plasmon at 15.94 eV.", "For light polarised along c, the ε₂ of the transitions between bands is already over 1 at 0.3 eV, the lowest energy that is looked at, so no onset is given. A clear window, in which it stays under 1 just above the plasmon, is looked for only where the plasmon lies under 5 eV.", "At 633 nm, by axis, ε is 0.88 + 22i across c and −8.9 + 27i along c. Depending on the polarisation, it reflects 55% across c and 65% along c, a contrast of 11 points by the unrounded values.", "The absorption of a small sphere of it in water has no strong, clear peak between 0.5 and 5 eV, but rises to 52 μm² per μm³ by 5 eV. The sphere's plasmon needs ε₁ near −3.5 and a small ε₂.", "From 4.52 eV to 5.16 eV, ε₁ is negative for one polarisation and positive for another, and that is the widest of several such stretches. But to count as hyperbolic it has to be larger in size than ε₂ in both, and no such range is 0.05 eV wide. Within that stretch it comes nearest at 4.76 eV, where ε is 1.3 + 8.5i across c and −3.2 + 9.7i along c."]}, "run_times": {"this_property": ["r²SCAN single point with independent-particle optics (16 atoms, 200 k-points, 100-point k-mesh for the optics, 340 bands, k·p interpolation between the k-points): 1.8 min on 4 vCPUs (AMD EPYC)."]}}